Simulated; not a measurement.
{"formula": "Hf3Ni2Cu3", "space_group": "P-62m", "property": "orbital make-up of the electronic states", "method": {"name": "r²SCAN, with Löwdin's projections of the states", "program": "our DFT code", "known_error": "In our tests on 61 crystals, our DFT code and VASP agreed within 0.05 eV on a centre and 1 point on a share nine times in ten, but another choice of orbitals often changes a share by 10 to 60% of itself, and typically moves a centre by 0.1 eV, or by 0.3 for an early metal's d and 0.7 for a metal's p."}, "notes": ["Our DFT code projects the states on free atoms' orbitals, made orthogonal by Löwdin's method, and our own script averages over energy, so counts and shares are approximate.", "A shell's centre is the mean energy of the middle 80% of its filled states, over all its element's atoms, and its marks are the means around their 10% and 90% points. Its count includes its share of the bonds, so a formally empty shell has one too.", "Energies are from the Fermi level, and states are counted down to −12 eV, or −17 for Hf 5d. A shell may have gaps between its marks, so its centre is a mean and needn't be a level. Weight in a distant band can pull a mark far out, and the centre too.", "Densities of states are of both spins, and are converged to about 5%, except beside narrow peaks and in dips. Those at the Fermi level are averaged over about 0.1 eV, so beside a steep edge they take in its tail.", "The rest of the states lies in shells that aren't named, such as most elements' outer s, or in no orbital, as between the atoms. Most metals' empty p shells aren't projected on, so their neighbours' counts and shares take in part of that weight.", "These states are calculated without spin–orbit coupling, which would split Hf 5d."], "values": {"filled_shells": {"Hf 5d": {"electrons_per_atom": 3.2, "centre_eV": -2.67, "lower_mark_eV": -4.9, "upper_mark_eV": -0.4}, "Ni 3d": {"electrons_per_atom": 8.8, "centre_eV": -2.66, "lower_mark_eV": -4.0, "upper_mark_eV": -1.6}, "Cu 3d": {"electrons_per_atom": 9.7, "centre_eV": -3.33, "lower_mark_eV": -4.2, "upper_mark_eV": -2.3}}, "states_at_the_fermi_level_per_eV_per_atom": 0.57, "mean_states_per_eV_per_atom_in_ranges_from_the_fermi_level": {"−1.5 to 0 eV": 0.56, "−0.3 to 0 eV": 0.49, "0 to 0.3 eV": 0.53, "0 to 1.5 eV": 0.67}, "shares_at_the_fermi_level_percent": {"Hf 5d": 56, "Ni 3d": 10, "Cu 3d": 7, "the rest": 26}, "states_at_the_fermi_level_per_eV_per_atom_of_its_element": {"Hf 5d": 0.86, "Ni 3d": 0.24, "Cu 3d": 0.1}}, "structure": {"cell": {"a": 6.577, "c": 3.276}, "sites": [["Hf", "3f", 0.4035, 0, 0], ["Ni", "2d", "1/3", "2/3", 0.5], ["Cu", "3g", 0.7692, 0, 0.5]], "relaxed_in": "r²SCAN", "starting_structure": "a calculated one from the Alexandria database"}, "ground_state": {"method": "r²SCAN", "program": "our DFT code", "energy_above_hull_meV_per_atom": 61, "magnetic_order": "none"}, "notes_on_the_results": {"notes": ["Within 1.5 eV of the Fermi level the density of states, per eV and atom and averaged over about 0.1 eV, is highest (1.11) at +1.05 eV. It stays above half of that from +0.43 to +1.18 eV. Within 1.5 eV of the Fermi level it is lowest (0.32) at +1.35 eV."]}, "run_times": {"this_property": ["Our DFT code, r²SCAN single point with density of states (8 atoms, 396 k-points, 2,880-point k-mesh for the density of states): 1.8 min on 4 vCPUs (AMD EPYC)."]}}